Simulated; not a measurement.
{"fragment": "CH3C(CH3)OH", "formula": "C3H7O", "face": "Pt(111)", "about": "Part of a network of reactions for the thermal atomic layer deposition of Pt on itself. The slab was cut from the crystal at rev-vdW-DF2's lattice (a = 3.954 Å), and is 6.8 Å thick, with its lowest 50% of atoms held. In rev-vdW-DF2's tests of this slab with Cl, CO and an adatom, a finer k-mesh than the energies' moved an energy of adsorption by up to 0.02 eV (1.5%), a wider cell (where the site was the same) by 0.03 eV (1.7%), and more held layers by 0.04 eV (2.7%), where the percentages are of those energies' mean size.", "method": "Plane-wave PAW DFT. rev-vdW-DF2 made the structures and vibrations, from starts that learned potentials proposed, and r²SCAN+rVV10, optB88-vdW and RPBE are single points on those structures. optB88-vdW is close kin to rev-vdW-DF2, so their agreement shows little, and RPBE has no dispersion, so it binds large fragments too weakly. A star marks what is adsorbed. Each fragment is alone in its cell on a clean face, where a film that grows is crowded and rough. Energies are electronic, with no zero-point energy unless they say so. The slab is Pt76, with its lowest 38 atoms held, in a cell of 1.29 nm² by 25 Å, with a dipole correction. Its k-mesh is 2×2 shifted for structures and 3×3 shifted for energies, which are extrapolated from a Gaussian smearing of 0.2 eV. Each energy had a search for lower electronic states. rev-vdW-DF2's also tested for a magnet, and the other methods have spin only where it found one. Free molecules and solids were relaxed in rev-vdW-DF2 too, in cells and meshes of their own, and each method has one cutoff for them and the slab. Atoms count as bonded within 1.22 times the sum of their covalent radii plus 0.1 Å, and hollows of different stacking aren't told apart. Wavenumbers are with the slab held still, so by the reduced mass the stretch of a bond to one of its atoms is too low, by up to about half where that atom is much the lighter.", "search": "The learned potential PET-MAD relaxed 112 starts, which were made by docking it at random sites. It then tried 64 changes to the lowest. Another learned potential relaxed 144 more starts. DFT relaxed 5 of the proposed structures.", "known_errors": ["Against 9 binding energies of H, O and small molecules on Ru, Rh and Ir, derived from measurements, the mean absolute error was 0.33 eV (29% of the mean size) in rev-vdW-DF2, 0.49 (43%) in r²SCAN+rVV10, 0.33 (29%) in optB88-vdW and 0.29 (25%) in RPBE. In rev-vdW-DF2, all of them were too strong. RPBE's error is mostly that of NH₃ and two alkanes, which it binds too weakly or not at all. In rev-vdW-DF2, 7 differences between them of over 0.2 eV (0.61 on average) were 25% off, and 100% had the right sign. So rev-vdW-DF2 missed our pass mark (0.2 eV and 25%, with differences under 50% off and 85% right in sign). Trends between faces are barely tested. No measured case had a halogen, a precursor or a large ligand, or was on Mo or a compound.", "A random 75 early fragments were searched again, about three times as hard and from another seed. In rev-vdW-DF2 that found a state over 0.1 eV lower (3% of a mean formation energy) in 6 of them, by at most 0.8 eV. The larger ones among them had had about 50 to 65 starts on PET-MAD, where later ones have 112."], "formation_energy_eV": {"reaction": "3 CH4(g) + H2O(g) → CH3C(CH3)OH* + 3.5 H2(g)", "rev-vdW-DF2": 1.6, "r²SCAN+rVV10": 1.64, "optB88-vdW": 1.52, "RPBE": 3.11, "range": "1.59 eV, 81% of their mean size (0.12 eV without RPBE)", "signs": "agree"}, "in_rev-vdW-DF2": {"bonded": "C to 1 Pt", "bonds_to_the_slab_Å": {"C5–Pt(s)": [2.15]}, "own_bonds_Å": {"C1–C5": 1.52, "C5–C6": 1.51, "C5–O10": 1.4}, "bader_charge_e": 0.17, "bader_charges_e": {"C1": 0.01, "C5": 0.47, "C6": 0.03, "O10": -1.03}, "work_function_eV": {"clean": 5.95, "with_it": 5.36}, "d_band_centre_of_the_bonded_atoms_when_clean_eV": -2.18, "largest_move_of_a_slab_atom_Å": 0.26, "wavenumbers_cm-1": "49 59 73 215 235 240 258 296 377 443 482 518 782 900 941 957 1041 1073 1167 1305 1336 1350 1392 1403 1417 1420 2900 2904 2962 2965 3006 3010 3460", "structure_Å": "C1 0.00 0.00 2.97; H2 -1.01 -0.36 2.75; H3 0.12 0.06 4.07; H4 0.73 -0.73 2.58; C5 0.22 1.39 2.40; C6 -0.75 2.42 2.94; H7 -0.64 2.45 4.04; H8 -0.53 3.42 2.55; H9 -1.79 2.15 2.70; O10 1.51 1.87 2.65; H11 2.16 1.17 2.40; Pt(s) 0.04 1.27 0.26"}, "run_times": ["a search for a fragment's poses with the learned potential PET-MAD (87 atoms): 541 s on 16 vCPUs (AMD EPYC).", "relaxations with a learned potential, and not DFT (87 atoms): 26 s on one shared H100.", "rev-vdW-DF2 relaxation of a slab, 6 runs (76 to 87 atoms): 85 to 293 s each on 16 vCPUs (AMD EPYC, Intel Xeon).", "rev-vdW-DF2 single point on a slab, with a search for lower electronic states, 3 runs (76 to 87 atoms): 26 to 1,322 s each on 16 vCPUs (AMD EPYC, Intel Xeon).", "r²SCAN+rVV10 single point on a slab, with a search for lower electronic states, 2 runs (76 to 87 atoms): 201 to 520 s each on 16 vCPUs (AMD EPYC).", "optB88-vdW single point on a slab, with a search for lower electronic states, 2 runs (76 to 87 atoms): 106 to 163 s each on 16 vCPUs (AMD EPYC, Intel Xeon).", "RPBE single point on a slab, with a search for lower electronic states, 2 runs (76 to 87 atoms): 88 to 92 s each on 16 vCPUs (AMD EPYC, Intel Xeon).", "rev-vdW-DF2 force constants of an adsorbate by finite differences in the DFT code, 2 runs (87 atoms): 915 to 945 s each on 16 vCPUs (AMD EPYC)."]}